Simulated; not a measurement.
{"formula": "Mg5TeSe4", "space_group": "I-4m2", "property": "dielectric response", "method": {"name": "r²SCAN perturbation theory for the field, and r²SCAN+rVV10 finite displacements for the vibrations, at 0 K", "program": "dft", "known_error": "In our tests against measurements, in r²SCAN, electronic permittivities of main-group and closed-shell compounds were typically 4% too high (65 crystals), and static ones under 20 were 4% off (85, mostly measured at room temperature)."}, "notes": ["The indices and the reflectance, at normal incidence, hold well below the gap and above the vibrations, and the polarisability is by Clausius and Mossotti's relation.", "Tensors have x along a and y in the plane of a and b, and a Born tensor is that of the atom at its site's listed position, with a row for each direction of the field. An element's sites are numbered in the structure's order.", "The listed frequencies are harmonic, at Γ and transverse, with each degenerate set given once. Stability away from Γ wasn't calculated.", "The static permittivity is for a cell that keeps its shape, so it leaves out any part from a piezoelectric strain.", "The values leave out spin–orbit coupling.", "The remaining notes are on the crystal's structure and ground state.", "The gap in r²SCAN+rVV10 is typically 20 to 30% too narrow, by our tests."], "values": {"static_permittivity": 6.81, "electronic_permittivity": 4.42, "ionic_permittivity": 2.38, "refractive_index": 2.1, "principal_refractive_indices": [2.103, 2.103, 2.104], "birefringence": 0.0, "reflectance_below_the_gap": 0.126, "electronic_polarisability_Å3_per_formula_unit": 34.9, "static_permittivity_tensor": [[6.79, 0, 0], [0, 6.79, 0], [0, 0, 6.84]], "electronic_permittivity_tensor": [[4.42, 0, 0], [0, 4.42, 0], [0, 0, 4.43]], "born_charges_e": [{"site": "Mg1", "mean": 1.93}, {"site": "Mg2", "mean": 1.86, "tensor": [[1.87, 0, 0], [0, 1.84, 0], [0, 0, 1.87]]}, {"site": "Mg3", "mean": 1.92, "tensor": [[1.93, 0, 0], [0, 1.91, 0], [0, 0, 1.91]]}, {"site": "Te", "mean": -1.74, "tensor": [[-1.69, 0, 0], [0, -1.69, 0], [0, 0, -1.83]]}, {"site": "Se1", "mean": -1.93}, {"site": "Se2", "mean": -1.95, "tensor": [[-1.96, 0, 0], [0, -1.97, 0], [0, 0, -1.9]]}], "infrared_active_frequencies_cm-1": [46, 54, 73, 84, 84, 147, 250, 261, 267, 267, 270, 273, 311, 324], "permittivity_that_each_adds": [0.0, 0.0, 0.0, 0.0, 0.0, 0.0, 0.14, 0.2, 0.8, 0.13, 0.03, 1.07, 0.0, 0.0], "other_optical_frequencies_cm-1": [93, 156, 316, 327], "highest_polar_longitudinal_frequency_cm-1": 334}, "structure": {"cell": {"a": 4.274, "c": 29.988}, "sites": [["Mg", "2a", 0, 0, 0], ["Mg", "4e", 0, 0, 0.1925], ["Mg", "4e", 0, 0, 0.4041], ["Te", "2c", 0, 0.5, 0.25], ["Se", "4f", 0, 0.5, 0.048], ["Se", "4f", 0, 0.5, 0.6441]], "relaxed_in": "r²SCAN+rVV10", "starting_structure": "a calculated one, made by putting other elements into a structure from the Materials Project or the Crystallography Open Database and relaxing it with the learned potential PET-OMat"}, "ground_state": {"method": "r²SCAN+rVV10", "program": "dft", "energy_above_hull_meV_per_atom": 30, "magnetic_order": "none"}, "notes_on_the_results": {"notes": ["Of the 2.38 that the ions add to the mean permittivity, 1.07 comes from the vibration at 273 cm⁻¹ (kinetic energy 76% Mg and 24% Se), 0.80 from that at 267 cm⁻¹ (78% Mg and 19% Se) and 0.20 from that at 261 cm⁻¹ (74% Mg and 26% Se). The lowest vibration that adds 0.1 or more is at 250 cm⁻¹ (85% Mg and 15% Te), and adds 0.14. The polar vibrations' mean frequency, weighted by what each adds and taken over inverse squares, is 268 cm⁻¹.", "The lowest optical vibration's kinetic energy is 46% Te, 34% Se and 20% Mg, and the highest one's 83% Mg and 17% Se."]}, "run_times": {"this_property": ["r²SCAN+rVV10 finite-difference Γ-point phonons with their ground state (10 atoms, 81 k-points): 63 s on 16 vCPUs (AMD EPYC).", "r²SCAN DFPT permittivity and Born charges with their ground state (10 atoms, 81 k-points, 81-point k-mesh for the density and further k-points of its own for the field's response): 41 s on 4 vCPUs (AMD EPYC 9R05).", "Together these used 20 vCPU-minutes."]}}